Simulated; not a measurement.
{"formula": "Rb3V5O14", "space_group": "P31m", "property": "a calculation that gave no result", "of": {"calculation": "a switching path"}, "method": {"name": "a switching path, for the crystal as relaxed in r²SCAN", "program": "The DFT code for the ground state"}, "notes": ["The remaining notes are on the crystal's structure and ground state.", "In our tests on thirteen oxides of pentavalent V, the gap in r²SCAN was from 13% narrower than the measured one to 30% wider, and more often wider."], "structure": {"cell": {"a": 8.657, "c": 5.373}, "sites": [["Rb", "3c", 0.3855, 0, 0], ["V", "2b", "1/3", "2/3", 0.4774], ["V", "3c", 0.7701, 0, 0.4939], ["O", "2b", "1/3", "2/3", 0.7801], ["O", "3c", 0.1676, 0, 0.4336], ["O", "3c", 0.7461, 0, 0.789], ["O", "6d", 0.1688, 0.7081, 0.3667]], "relaxed_in": "r²SCAN", "starting_structure": "a measured one from the Crystallography Open Database"}, "ground_state": {"method": "r²SCAN", "program": "dft", "energy_above_hull_meV_per_atom": 0, "magnetic_order": "none"}, "notes_on_the_results": {"notes": ["The polarisation would be the change from a reference, a non-polar structure halfway to the reversed crystal, and each near one that DFT was given couldn't be relaxed, or changed too far as it relaxed. The search went on to far references, which take a large shear, or a shift of over 1.2 Å for some atom or 0.56 Å as a root mean square. Their paths' values are printed only for comparison, since a real crystal may well not switch by so long a route. A far one, in space group P-1, lies 115 meV per atom above the crystal. Its unrelaxed path's barrier is 600 meV per atom, and it carries 7.6 μC/cm². A far one, in space group C2/m, lies 387 meV per atom above the crystal. It gives no polarisation, since it has no gap, or one under 0.15 eV, in r²SCAN (whose gaps are usually too narrow). Of six far references that were found, DFT was given only the two that a learned potential, PET-OMat, chose after relaxing each itself. No value here is the potential's."]}, "run_times": {"this_calculation": ["r²SCAN relaxation (22 atoms, 45 k-points, 10 steps): 29 s on 4 vCPUs (Intel Xeon).", "r²SCAN relaxation, 5 runs (22 atoms): from 20 s (128 k-points, 5 steps) to 49 s (144 k-points, 9 steps) on 16 vCPUs (Intel Xeon), summing to 2.6 min.", "r²SCAN single point (22 atoms, 160 k-points): 45 s on 4 vCPUs (Intel Xeon).", "r²SCAN single point, 2 runs (22 atoms): 19 s (288 k-points) and 29 s (120 k-points) on 16 vCPUs (Intel Xeon).", "The learned potential PET-OMat, screening of polarisation-switching paths (22 atoms, 6 paths): 56 s on 4 vCPUs (AMD EPYC).", "r²SCAN single point with band energies, 2 runs (22 atoms, 36 k-points): 16 s (bands at 125 k-points) and 16 s (bands at 60 k-points) on 16 vCPUs (Intel Xeon).", "r²SCAN single point with Berry-phase polarisation, 10 runs (22 atoms, 96 k-points): 21 to 43 s each on 16 vCPUs (Intel Xeon), summing to 5.1 min.", "r²SCAN single point with Berry-phase polarisation (22 atoms, 96 k-points): 24 s on 4 vCPUs (AMD EPYC).", "Together these used 2.6 vCPU-hours."]}}